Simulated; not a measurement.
{"formula": "Rb2BiUTe4", "space_group": "P2/m", "property": "effective masses", "method": {"name": "r²SCAN+rVV10 without spin–orbit coupling or phonons, as the bare bands' conductivity masses, averaged over each edge's carriers at 300 K", "program": "The DFT code and BoltzTraP2 26.3.1", "known_error": "We have no test on magnets or on bands as narrow as its holes', whose masses depend strongly on the functional, and whose real carriers often hop as small polarons."}, "notes": ["A carrier's mass is the harmonic mean over directions.", "The distance to the next band is the least at one k-point, among the states within 0.1 eV of the edge.", "The moments are held in their order, which a real crystal may have lost at 300 K. Another order, even of nearly the same energy, can halve or double a heavy mass.", "Values are capped at 50 mₑ. A heavier mass is only rough, and the interpolation's noise can make it far too light.", "In reality an actinide's 5f bands are much changed by spin–orbit coupling and by correlation, which are left out, so the figures for any edge that is made of them are only a rough guide.", "The remaining notes are on the crystal's structure and ground state.", "A partly filled 5f shell has several states in r²SCAN, and a calculation can end in one that is up to 0.1 eV per atom above the lowest, with another gap and another ranking of the magnetic orders.", "The ground state's moments on uranium are the spins alone, without the orbital moments that spin–orbit coupling brings. The real moments on uranium, and their order, may be quite different, or they may vanish.", "Without spin–orbit coupling, the gap in r²SCAN+rVV10 of a compound of Pb, Bi or Po can be far wider than the real one, as it is in PbTe and Bi₂Te₃.", "With spin–orbit coupling a gap in r²SCAN+rVV10 is usually too narrow, so it needn't be nearer the real one than the gap without.", "r²SCAN+rVV10 can choose the wrong magnetic order, or give one to a crystal that really has none."], "caution": "Some of these results are doubtful; see the notes after them.", "structure": {"cell": {"a": 8.014, "b": 4.6, "c": 8.827, "beta": 107.42}, "sites": [["Rb", "1a", 0, 0, 0], ["Rb", "1e", 0.5, 0.5, 0], ["Bi", "1f", 0, 0.5, 0.5], ["U", "1g", 0.5, 0, 0.5], ["Te", "2m", 0.2338, 0, 0.7054], ["Te", "2n", 0.2632, 0.5, 0.2932]], "relaxed_in": "r²SCAN+rVV10", "starting_structure": "a calculated one from the Alexandria database"}, "values": {"electron_mass_mₑ": 0.3, "electron_masses_by_direction_mₑ": {"along b": 0.16, "at 8° from the normal to the bc plane": 0.42, "at 8° from c": 0.75}, "electron_density_of_states_mass_mₑ": 0.41, "effective_density_of_conduction_states_at_300_K_per_cm3": 6.7e+18, "distance_to_the_next_conduction_band_of_its_spin_eV": 0.0, "hole_mass_mₑ": 4.8, "hole_masses_by_direction_mₑ": {"along b": 1.6, "at 16° from the normal to the bc plane": "over 50", "at 16° from c": "over 50"}, "hole_density_of_states_mass_mₑ": 6.0, "effective_density_of_valence_states_at_300_K_per_cm3": 3.7e+20, "distance_to_the_next_valence_band_of_its_spin_eV": 0.01}, "ground_state": {"method": "r²SCAN+rVV10", "program": "dft", "energy_above_hull_meV_per_atom": 3, "magnetic_order": "antiferromagnetic"}, "notes_on_the_results": {"notes": ["Spin–orbit coupling, which is left out, takes much of r²SCAN+rVV10's gap, so the real masses may be far from these, and even several times lighter.", "Holes: 1.60 mₑ along b, 670 at 16° from the normal to the bc plane and 1700 at 16° from c, with a harmonic mean of 4.78. Their density-of-states mass, with all bands and valleys, is 6.01 mₑ. At the edge's own wavevector, the next band of its spin lies 0.17 eV lower. Among the states within 0.1 eV of the edge, that vertical distance falls to about 0.01 eV.", "The gap of these bands, 0.33 eV, is well under HSE06's, 1.20, so a light band's mass is probably too light.", "The magnetic cell is twice as large as the crystal's primitive cell. That folds the bands, so the next band can be the same one, brought from another wavevector."]}, "run_times": {"this_property": ["r²SCAN+rVV10 single point with band energies, 6 runs (16 atoms, 64 k-points, spin-polarised): from 4.2 min (bands at 28 k-points) to 13 min (bands at 218 k-points) on 16 vCPUs (Intel Xeon), summing to 60 min.", "BoltzTraP2, band interpolation and Boltzmann transport (16 atoms, 12 bands, 613 irreducible k-points): 14 s on 4 vCPUs (Intel Xeon).", "Together these used 16 vCPU-hours."]}}